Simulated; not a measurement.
{"formula": "Al5C3N", "space_group": "P6_3/mmc", "property": "point defect", "of": {"defect": "N on Al's site", "site": ["Al", "4f", "1/3", "2/3", 0.0479]}, "method": {"name": "HSE06 supercell at one k-point, with the atoms held where r²SCAN left them after a search in PBEsol, and corrected for its size", "program": "VASP 6.6.1, with our DFT code for the band gap and the permittivities, and pydefect 0.10.1 for the correction", "known_error": "This sort of defect wasn't checked systematically, but donors' levels deeper than 0.1 eV were 0.3 eV from measured ones on average, and anion vacancies' 0.5 eV."}, "notes": ["The remaining notes are on the crystal's structure and ground state.", "A measured crystal that otherwise matches it is reported with a distortion to a lower symmetry, which the calculated one lacks.", "The gap in r²SCAN is typically 20 to 30% too narrow, by our tests."], "caution": "Some of these results are doubtful; see the notes after them.", "values": {"host_band_gap_eV": 2.32, "stable_charges": [0, -4], "further_charges_may_be_stable": true, "transition_levels": [{"charges": "0/-4", "above_valence_band_eV": 1.58, "below_conduction_band_eV": 0.73}]}, "structure": {"cell": {"a": 3.328, "c": 20.806}, "sites": [["Al", "2c", "1/3", "2/3", 0.25], ["Al", "4e", 0, 0, 0.1541], ["Al", "4f", "1/3", "2/3", 0.0479], ["C", "2a", 0, 0, 0], ["C", "4f", "1/3", "2/3", 0.14], ["N", "2b", 0, 0, 0.25]], "relaxed_in": "r²SCAN", "starting_structure": "a measured one from the Crystallography Open Database"}, "ground_state": {"method": "r²SCAN", "program": "our DFT code", "energy_above_hull_meV_per_atom": 47, "magnetic_order": "none"}, "notes_on_the_results": {"notes": ["Charges from +2 to −4 were calculated, in a supercell of 126 atoms whose images lie 8.8 Å apart. There, at one mean-value k-point, away from Γ, VASP relaxed 28 defect structures with PBEsol, and then, with r²SCAN, the best at each charge that the defect held. A relaxation stops, often at its first step in the second functional, once it is predicted to gain under 4 meV more in the first or 8 meV in the second, and that gain is counted. One that runs out of steps may have up to 50 meV left. The size correction (after Kumagai and Oba) uses a static permittivity of 14 to 25 by axis. Of three sites it is on the one that is lowest at a charge of +2, by 0.54 and 2.20 eV in PBEsol. Its other charges were started only there, and on another site its levels may differ.", "VASP then ran HSE06 on five of the defect's structures and on the perfect cell, with the atoms held. Those are the states that were stable in r²SCAN or might become so, and the hybrid hasn't tested any other charge. The valence-band top is the perfect cell's highest level, moved by r²SCAN's step from its k-point to the true top, and the gap of 2.3 eV is HSE06's by our DFT code.", "As the Fermi level rises through the gap, the defect's charge seems to go from 0 to −4. (0/−4) lies 1.58 eV above the valence-band top and 0.73 eV below the conduction-band bottom. It takes more than one electron at once (negative U), and there the charge −1 lies 0.24 eV higher, −2 lies 0.04 eV higher and −3 lies 0.02 eV higher. No positive state was found to be stable in the gap.", "Counting from the valence-band top, the study from r²SCAN's energies, in the same gap, has (0/−3) at 1.67 eV; (−3/−4) at 1.69 eV.", "At a charge of 0, it has 1 C at 1.20 Å, where Al had 4 C at 1.92 to 2.16 Å (of which 3 C are now 2.90 to 3.56 Å away), and lies 1.4 Å off the site. At a charge of −4, it has 1 C at 1.52 Å and 2 Al at 1.84 Å, where Al had 4 C at 1.92 to 2.16 Å (of which 3 C are now 3.17 to 4.02 Å away), and lies 2.3 Å off the site.", "At a charge of 0, HSE06 leaves a force of 1.9 eV/Å, net of any in the perfect cell, on an atom, so that state might gain up to some tenths of an eV by relaxing.", "At a charge of −4 it has moved so far that it is really an interstitial beside a vacancy. Only the nearest neighbours are listed, so longer bonds may be left out.", "The study in r²SCAN has this doubt. By a count of its electrons it could be a donor, but no run at a positive charge gave a state that is counted. r²SCAN's valence band lies above HSE06's, and may cover a donor level. So any level near that band may be wrong, and a positive charge may be stable.", "The study in r²SCAN has these doubts, which the hybrid hasn't tested. A separate search, for the crystal's doping limits, found this defect lower, with a formation energy at the valence-band top of 4.35 eV at a charge of +2, though perhaps on another site. So a stable charge or a level may be missing or wrong here.", "The remaining notes are on the crystal's structure and ground state.", "The crystal's relaxation began in space group P6_3mc with 18 atoms in the primitive cell, and ended within 0.03 Å of the higher symmetry of space group P6_3/mmc."]}, "run_times": {"this_property": ["Our DFT code, r²SCAN single point (18 atoms, 98 k-points): 6 s on 4 vCPUs (AMD EPYC).", "Our DFT code, HSE06 single point with band energies (18 atoms, 98 k-points, bands at 1 k-point): 44 s on 16 vCPUs (AMD EPYC).", "Our DFT code, r²SCAN single point with band energies (18 atoms, 162 k-points, bands at 4 k-points): 10 s on 4 vCPUs (AMD EPYC).", "Our DFT code, r²SCAN DFPT Γ-point phonons, permittivity and Born charges with their ground state (18 atoms, 128 k-points, further k-points of its own for the field's response): 25 s on 16 vCPUs (AMD EPYC).", "pydefect, finite-size charge corrections, 30 runs: 2 to 4 s each on 4 vCPUs, summing to 86 s.", "Its runs, timed or not, include those on the perfect crystal, and the semilocal search for the defect's structures."]}}